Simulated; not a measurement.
{"formula": "CaTaO2N", "space_group": "Pmc2_1", "property": "the gap in a hybrid whose share of exact exchange follows the crystal's screening", "method": {"name": "a dielectric-dependent hybrid, starting from the crystal as relaxed in r²SCAN", "program": "dft", "run_in": "DD-r²SCANH with spin–orbit coupling", "in_general": "DD-r²SCANH is r²SCAN with a share 1/ε∞ of exact exchange at every range. Elements beyond Ni bring spin–orbit coupling, except beside some lanthanides. Zero-point motion, narrowing wide gaps by up to 1 eV, is omitted. Allowing for both, over 39 solids (Riemelmoser et al., 2026, Nat. Commun. 17, 8323) its mean error was 0.1 eV for gaps under 4.5 eV and 0.4 above. HSE06 rivals it only below 2 eV. The DFT code gives the permittivity and the levels, and our own scripts find the band edges among them.", "caveats": ["This hybrid has no fitted number, but its authors chose r²SCAN as its base by agreement with measured band gaps, and this crystal may have been among those compared.", "The real crystal has O and N mixed. This is an ordered model of it."]}, "notes": ["The DFT code calculated the crystal as relaxed in r²SCAN, with no atom moved, in the dielectric-dependent hybrid DD-r²SCANH, which here is r²SCAN with 16.4% exact exchange at every range."], "structure": {"cell": {"a": 7.788, "b": 5.559, "c": 5.667}, "sites": [["Ca", "2a", 0, 0.2352, 0], ["Ca", "2b", 0.5, 0.2565, 0.0825], ["Ta", "4c", 0.2543, 0.2645, 0.5469], ["O", "2a", 0, 0.329, 0.5475], ["O", "2b", 0.5, 0.1531, 0.5026], ["O", "4c", 0.2034, 0.0378, 0.2348], ["N", "4c", 0.2953, 0.4643, 0.8154]], "relaxed_in": "r²SCAN", "starting_structure": "a calculated one from the Materials Project"}, "values": {"band_gap_by_DD-r²SCANH_in_eV": 3.0, "excess_of_the_least_direct_gap_over_the_band_gap_by_DD-r²SCANH_in_eV": 0.06, "electronic_permittivity_by_r²SCAN": 6.09}, "notes_on_the_results": {"notes": ["That share is the inverse of the electronic permittivity, which by perturbation theory in r²SCAN is 6.09, the mean of the principal values 5.13, 5.93 and 7.22.", "Band gap in DD-r²SCANH, with spin–orbit coupling: 3.00 eV, indirect, from a point near k = (0.5, 0.08, 0) to a point near k = (0.04, 0, 0). The least direct gap is 3.06 eV, at a point near k = (0.04, 0, 0). Without the coupling the band gap is 3.05 eV. The change that the coupling makes was found on a coarser k-mesh. Here k is in the reciprocal axes of the conventional cell."]}, "run_times": {"this_calculation": ["r²SCAN DFPT permittivity and Born charges with their ground state (20 atoms, 72 k-points, further k-points of its own for the field's response): 60 s on 16 vCPUs (AMD EPYC).", "r²SCAN-based global hybrid single point with band energies, 2 runs (20 atoms): 45 s (32 k-points, bands at 1 k-point) and 59 s (36 k-points, bands at 4 k-points) on 16 vCPUs (AMD EPYC).", "r²SCAN+SOC single point with band energies (20 atoms, 24 k-points, with a search for the band edges over many further k-points): 29 s on 16 vCPUs (AMD EPYC).", "r²SCAN-based global hybrid+SOC single point with band energies (20 atoms, 36 k-points, bands at 3 k-points): 3.9 min on 32 vCPUs (AMD EPYC).", "Together these used 2.9 vCPU-hours."]}}